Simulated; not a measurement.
{"material": "amorphous Ni₆₇Si₃₃", "nominal_atomic_percent": {"Ni": 67, "Si": 33}, "how_its_cells_were_made": "The learned potential PET-MAD-S 1.6 cooled 6 melts of about 100 atoms (starting temperature 1600 to 1800 K) at 18 to 19 K/ps, with its pressure corrected to DFT's, to 45% of their starting temperature, and then to 300 K in a few ps. VASP, in r²SCAN at one k-point, without spin, then relaxed each glass's atoms and volume at 0 K. So fast a quench leaves more disorder than a real glass has, and the composition may really crystallise or unmix.", "cell": "Number 3 of 6. One cell's values scatter about the glass's.", "atoms_in_the_cell": {"Ni": 67, "Si": 33}, "structure": {"method": "A learned potential's quench, relaxed in r²SCAN by VASP.", "cubic_cell_side_angstrom": 10.33, "positions_angstrom": {"Ni": [[9.27, 8.22, 2.13], [3.71, 5.51, 10.17], [6.55, 8.23, 1.9], [2.43, 5.24, 4.12], [1.23, 5.34, 10.09], [2.09, 0.47, 4.02], [4.22, 1.33, 0.2], [1.06, 1.0, 9.53], [0.12, 3.35, 9.05], [5.88, 9.73, 5.98], [8.59, 1.86, 0.8], [9.0, 4.5, 7.07], [3.57, 9.39, 2.5], [6.28, 1.32, 1.39], [3.82, 4.51, 2.1], [7.54, 2.53, 7.15], [6.4, 2.17, 9.4], [7.48, 7.8, 5.87], [3.86, 8.19, 6.62], [7.71, 6.07, 1.18], [9.92, 2.83, 2.93], [8.75, 5.76, 9.28], [1.2, 4.54, 2.03], [2.44, 2.83, 3.28], [0.36, 9.11, 4.12], [5.46, 6.29, 5.51], [4.95, 9.76, 8.68], [4.52, 5.92, 7.86], [2.12, 0.99, 1.54], [3.79, 3.88, 6.34], [8.02, 8.71, 8.21], [9.68, 9.73, 0.12], [8.57, 0.4, 6.35], [6.49, 5.27, 3.29], [7.87, 1.55, 3.32], [5.68, 2.93, 2.98], [4.53, 6.72, 3.25], [6.26, 3.7, 5.41], [1.93, 2.39, 7.65], [4.39, 1.74, 4.75], [10.16, 0.46, 2.29], [2.48, 3.24, 0.24], [0.75, 0.54, 6.24], [5.14, 1.66, 7.14], [1.92, 9.3, 8.18], [6.1, 7.47, 9.75], [0.65, 6.73, 3.18], [10.29, 7.72, 8.92], [2.91, 9.62, 0.05], [1.64, 7.65, 0.32], [6.97, 5.89, 7.47], [8.11, 9.48, 4.13], [0.72, 6.59, 5.78], [2.14, 6.77, 7.95], [9.38, 4.22, 0.85], [6.23, 4.87, 9.65], [1.23, 4.25, 6.28], [8.81, 1.31, 8.84], [7.12, 10.0, 10.08], [9.79, 8.67, 6.32], [8.78, 3.16, 5.07], [4.14, 7.65, 0.98], [2.61, 7.79, 4.23], [8.94, 5.41, 3.19], [4.18, 3.15, 8.84], [5.84, 10.31, 3.43], [3.17, 0.36, 6.48]], "Si": [[9.92, 2.36, 7.02], [7.98, 10.13, 1.87], [5.89, 7.88, 7.51], [2.55, 4.49, 8.38], [8.29, 7.92, 0.02], [2.26, 2.27, 5.45], [5.07, 3.36, 0.65], [0.34, 4.46, 4.24], [7.76, 5.44, 5.24], [6.7, 1.45, 5.2], [9.0, 6.82, 7.18], [5.53, 5.95, 1.27], [5.14, 9.68, 0.78], [3.7, 7.81, 9.13], [1.33, 9.11, 2.02], [5.82, 3.92, 7.6], [9.83, 1.01, 4.44], [10.07, 6.35, 1.09], [7.77, 3.6, 2.31], [6.88, 0.41, 7.9], [0.5, 2.43, 0.92], [1.72, 8.78, 5.99], [4.0, 9.6, 4.69], [9.15, 7.42, 4.35], [0.36, 5.49, 8.06], [4.52, 4.42, 4.23], [6.12, 8.09, 4.13], [8.14, 3.56, 9.37], [2.57, 6.42, 2.01], [3.11, 6.14, 5.99], [10.09, 9.93, 8.19], [3.2, 0.91, 8.66], [4.09, 1.33, 2.53]]}}, "density": {"method": "The volume that VASP's r²SCAN gave after the learned potential's quench.", "known_error": "Against 31 measured amorphous metals it was 3% high on average, and its root-mean-square error in a change was 9%.", "g_per_cm3": 7.32}, "resistivity": {"method": "Calculated by the Kubo–Greenwood formula, in r²SCAN without spin, by our plane-wave PAW DFT code, at 500 eV on a shifted 3×3×3 mesh. The formula's delta function is broadened to a half-width of 0.1 eV at 1/e of its height. The conductivity is averaged over the axes. The structure is VASP's relaxed one, with no thermal motion, so the temperature enters only by the Fermi function. Spin–orbit coupling, localisation beyond the cell, and a real sample's impurities, voids and surfaces are left out.", "known_error": "It narrowly missed our bar on 93 measured amorphous metals with under 40% of Mn, Fe and Co. It was about 10% low on average, and the root-mean-square error of the logarithm was 26% (32% among films), against 53% for one constant. By a split made afterwards, the 71 that are based on transition metals give 21% against 28%, with 83% of clearly different pairs in the right order, where our bar is 85%. All ten that measure over 300 µΩ cm came out at 0.4 to 0.7 of that. Only one of the 93 held nitrogen, and none was a boride or phosphide of an early transition metal.", "cautions": ["Some of these results are doubtful; see the notes after them."], "at_300_k_microohm_cm": 133.0, "at_other_broadenings_microohm_cm": {"0.05 eV": 124.0, "0.2 eV": 139.0, "0.4 eV": 152.0}, "notes_on_the_results": {"cautions": ["In this cell, the program found no broadening at which the conductivity is level at 300 K.", "Among the checked alloys that were calculated at 100 to 200 µΩ cm, one constant did as well as this method (22%), so a small difference from another such alloy may not be real."]}}, "density_of_states": {"method": "Our sums over the same levels, in r²SCAN without spin, by our plane-wave PAW DFT code, each broadened by exp(−x²/s²) with s = 0.15 eV, and counting both spins.", "known_error": "It wasn't checked against measurements. A measured Sommerfeld coefficient is larger than the bare one, by the electrons' coupling to vibrations and spins.", "at_the_fermi_level_per_ev_and_atom": 0.5}, "run_times": ["r²SCAN ground state and Kubo–Greenwood sums in our DFT code (100 atoms): 165 s on 16 vCPUs (AMD EPYC)."]}